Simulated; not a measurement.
{"formula": "Cu3Zn3(AsO4)4", "space_group": "P2_1/c", "property": "relaxed structure and formation energy", "method": {"name": "r²SCAN", "program": "dft", "known_error": "On oxides and halides in our tests, it missed measured formation enthalpies by 0.07 eV per atom and volumes by 1% on average. Its competing phases and elements may have used any of our builds. Put on one zero, their energies agreed within 0.13 meV per atom in nine of ten, but about one magnetic run in fifty ended in another state."}, "notes": ["A learned potential took the relaxation's first steps, and DFT finished it. No distortion of lower symmetry was looked for, except any that an order of spins or orbitals brings, so the crystal may be unstable against one.", "The hull is built from a list of measured and predicted phases of these elements, in the same method. Most of those were relaxed by a learned potential and then loosely by DFT, which in a few left the potential's cell as it was.", "In our tests the cohesive energies of 22 transition metals missed by 0.4 eV per atom on average, and a compound carries its elements' errors in proportion.", "A label such as Cu1 counts that element's sites, in the structure's order.", "The formation energy is relative to fcc Cu, hcp Zn, black As (not its usual form) and O₂ molecules.", "Our list of phases has no other structure of this formula, so none was compared.", "Its gap is called direct or indirect in the zone of the magnetic cell, which is twice as large as the crystal's primitive cell and folds its bands.", "r²SCAN can choose the wrong magnetic order, or give one to a crystal that really has none."], "caution": "Some of these results are doubtful; see the notes after them.", "values": {"formation_energy_eV_per_atom": -1.289, "energy_above_hull_meV_per_atom": 27, "cohesive_energy_eV_per_atom": 4.1, "band_gap_eV": 1.48, "gap_is_direct": false, "least_direct_gap_eV": 1.5, "density_g_per_cm3": 5.02, "volume_Å3_per_atom": 11.99, "magnetic_order": "antiferromagnetic", "kind_of_order_is_decided_in_this_method": true, "net_moment_μB_per_formula_unit": 0.0, "dimensions_of_bonding": 3, "is_polar": false, "nearest_neighbours_Å": {"As–O": 1.65, "Zn–O": 1.9, "Cu–O": 1.91}, "neighbours": {"Cu1": "4 O (2 at 1.92 and 2 at 1.96 Å) [CuO₄ square, angles 84 to 96°]", "Cu2": "5 O at 1.91 to 2.12 Å [CuO₅ trigonal bipyramid; 1 more O at 2.86 Å]", "Zn1": "6 O (2 at 1.98, 2 at 2.10 and 2 at 2.18 Å) [ZnO₆ octahedron, angles 82 to 98°]", "Zn2": "5 O at 1.90 to 2.33 Å", "As1 and As2": "4 O at 1.65 to 1.76 Å [AsO₄ tetrahedron, angles 103 to 116°]", "O1, O4 and O8": "1 As at 1.69 Å, 1 Cu at 1.92 to 2.12 Å and 1 Zn at 2.10 to 2.33 Å", "O2": "1 As at 1.76 Å, 2 Cu at 1.96 and 2.09 Å and 1 Zn at 2.20 Å", "O3 and O7": "1 As at 1.65 Å and 1 Zn at 1.90 to 1.98 Å (As–O–Zn 132 to 137°)", "O5 and O6": "1 As at 1.72 to 1.73 Å, 1 Cu at 1.91 to 2.02 Å and 1 Zn at 2.00 to 2.04 Å"}, "shortest_distances_of_other_pairs_Å": {"Cu–Zn": 2.99, "Cu–Cu": 3.56}, "lowest_mixture_of_other_formulas": [{"formula": "CuZn2(AsO4)2", "space_group": "P-1", "share_of_atoms": 0.75, "formation_energy_eV_per_atom": -1.396, "structure_is_from": "the Materials Project"}, {"formula": "Cu3(AsO4)2", "space_group": "P-1", "share_of_atoms": 0.25, "formation_energy_eV_per_atom": -1.077, "structure_is_from": "the Materials Project"}], "energy_above_that_mixture_meV_per_atom": 27}, "structure": {"cell": {"a": 8.529, "b": 5.085, "c": 15.413, "beta": 111.08}, "sites": [["Cu", "2a", 0, 0, 0], ["Cu", "4e", 0.2918, 0.0053, 0.6222], ["Zn", "2d", 0.5, 0, 0.5], ["Zn", "4e", 0.199, 0.5487, 0.7158], ["As", "4e", 0.085, 0.4947, 0.8979], ["As", "4e", 0.4642, 0.5111, 0.3511], ["O", "4e", 0.0046, 0.7002, 0.3957], ["O", "4e", 0.0712, 0.7134, 0.0912], ["O", "4e", 0.1067, 0.0973, 0.3001], ["O", "4e", 0.2545, 0.0778, 0.4934], ["O", "4e", 0.3119, 0.591, 0.2455], ["O", "4e", 0.3467, 0.1129, 0.1543], ["O", "4e", 0.4057, 0.6802, 0.426], ["O", "4e", 0.4811, 0.1835, 0.3689]], "relaxed_in": "r²SCAN", "before_relaxation": {"source": "a calculated one from the Materials Project", "space_group": "P2_1/c", "cell": {"a": 8.712, "b": 5.128, "c": 15.668, "beta": 111.87}, "sites": [["Cu", "2a", 0, 0, 0], ["Cu", "4e", 0.2876, 0.005, 0.6207], ["Zn", "2d", 0.5, 0, 0.5], ["Zn", "4e", 0.2213, 0.5217, 0.7305], ["As", "4e", 0.0811, 0.5056, 0.8998], ["As", "4e", 0.459, 0.5077, 0.3487], ["O", "4e", 0.0056, 0.6785, 0.3931], ["O", "4e", 0.0705, 0.6921, 0.0801], ["O", "4e", 0.0922, 0.0966, 0.3], ["O", "4e", 0.2599, 0.0659, 0.4935], ["O", "4e", 0.3054, 0.6, 0.2429], ["O", "4e", 0.3499, 0.1087, 0.1536], ["O", "4e", 0.4055, 0.6744, 0.4262], ["O", "4e", 0.4607, 0.1726, 0.3598]]}}, "notes_on_the_results": {"notes": ["Through its 4 O, Cu1 shares edges with 2 Zn, and corners with 2 Cu (Cu–O–Cu 126°) and 4 As. Through its 5 O, Cu2 shares edges with 2 Zn, and corners with 1 Cu (Cu–O–Cu 126°), 1 Zn and 5 As. Through its 6 O, Zn1 shares edges with 2 Cu, and corners with 6 As. Through its 5 O, Zn2 shares edges with 2 Cu, and corners with 1 Cu and 5 As. Through its 4 O, As1 shares corners with 4 Cu and 4 Zn. Through its 4 O, As2 shares corners with 3 Cu and 4 Zn.", "Without a U, the gap in r²SCAN of a compound with moments on an open d shell can be several times too narrow."]}, "run_times": {"relaxation_and_ground_state": ["The learned potential PET-MAD, first guess at the structure, which DFT may not use (52 atoms): 22 s on 4 vCPUs (AMD EPYC).", "r²SCAN single point, 30 runs: from 6 s (52 atoms, 18 k-points, light settings) to 92 s (104 atoms, 32 k-points, spin-polarised) on 16 vCPUs, summing to 14 min.", "r²SCAN relaxation (52 atoms, 18 k-points, spin-polarised, 8 steps): 51 s on 16 vCPUs (AMD EPYC).", "r²SCAN single point with band energies, 3 runs (104 atoms, 32 k-points, spin-polarised): from 2.1 min (bands at 8 k-points) to 14 min (bands at 28 k-points) on 16 vCPUs, summing to 20 min.", "Together these used 9.4 vCPU-hours."]}}